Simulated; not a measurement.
{"formula": "Gd2Si4CN6", "space_group": "P2_1/c", "property": "magnetic ground state among collinear orders", "method": {"name": "r²SCAN", "program": "dft", "known_error": "On compounds whose moments are Gd's in our tests, it told rightly whether a magnet has a net moment or is an antiferromagnet in 74 of 88, and gave a net moment to 14 of the 68 antiferromagnets. Its competing phases and elements may have used any of our builds. Put on one zero, their energies agreed within 0.13 meV per atom in nine of ten, but about one magnetic run in fifty ended in another state."}, "notes": ["The moments are spins alone, and a site's is that within a sphere whose radius is about 0.4 of its atom's shortest bond.", "A label such as Gd1 counts that element's sites, in the structure's order.", "The gap in r²SCAN is typically 20 to 30% too narrow, by our tests."], "caution": "Some of these results are doubtful; see the notes after them.", "values": {"magnetic_order": "antiferromagnetic", "kind_of_order_is_decided_in_this_method": false, "net_moment_μB_per_formula_unit": 0.0, "site_moments_μB": {"Gd1": [6.87, -6.87], "Gd2": [6.88, -6.88]}, "list_of_orders": [{"order": "the ground state's order (spins opposed in all of the Gd1–Gd2 pairs at 3.50 Å, all at 3.69 Å and none of the Gd2–Gd2 pairs at 5.91 Å)", "energy_meV_per_magnetic_atom": -1.1}, {"order": "spins opposed in all of the Gd1–Gd2 pairs at 3.50 Å, none at 3.69 Å and all of the Gd2–Gd2 pairs at 5.91 Å", "energy_meV_per_magnetic_atom": -1.1}, {"order": "spins opposed in half of the Gd1–Gd2 pairs at 3.50 Å, half at 3.69 Å and none of the Gd2–Gd2 pairs at 5.91 Å", "energy_meV_per_magnetic_atom": -0.9}, {"order": "parallel spins", "energy_meV_per_magnetic_atom": 0}]}, "structure": {"cell": {"a": 5.953, "b": 9.961, "c": 11.951, "beta": 119.62}, "sites": [["Gd", "4e", 0.1612, 0.0882, 0.4212], ["Gd", "4e", 0.1665, 0.0615, 0.9032], ["Si", "4e", 0.1749, 0.2298, 0.6604], ["Si", "4e", 0.3038, 0.7096, 0.8243], ["Si", "4e", 0.3367, 0.7091, 0.5785], ["Si", "4e", 0.4908, 0.5196, 0.2471], ["C", "4e", 0.4767, 0.7076, 0.2441], ["N", "4e", 0.0019, 0.2064, 0.0043], ["N", "4e", 0.0134, 0.2355, 0.2449], ["N", "4e", 0.1971, 0.0565, 0.6395], ["N", "4e", 0.2742, 0.5387, 0.7862], ["N", "4e", 0.439, 0.542, 0.6036], ["N", "4e", 0.4649, 0.7257, 0.989]], "relaxed_in": "r²SCAN", "starting_structure": "a calculated one from the Materials Project"}, "ground_state": {"method": "r²SCAN", "program": "dft", "energy_above_hull_meV_per_atom": 0}, "notes_on_the_results": {"notes": ["By their coarse meshes of k-points, the list's energies can be several meV off.", "The magnetic order is undecided, since the lowest states are too close to rank with confidence. One of them has a net moment of 3.5 μB per formula unit, and the values are for another. Spins are opposed in all of the Gd1–Gd2 pairs at 3.50 Å and in all of the Gd2–Gd2 pairs at 3.68 Å. The spins form alternating (010) layers, 1.5 to 3.5 Å apart.", "This is the lowest state found from 53 collinear starts. The list's distances and energies, per Gd, are from rougher runs with fewer k-points, on the structure relaxed from parallel spins. With the full k-points, and relaxed only where that promised a gain, this state lies 1.1 meV per Gd below parallel spins. Relaxing this order promised next to no gain, so its structure is the one to which the parallel start relaxed. In the rougher runs, an opposed order at −0.2 meV per Gd has a gap in r²SCAN that is 0.10 eV wider than parallel spins'. The list leaves out further states, from −0.8 up."]}}